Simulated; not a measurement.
{"formula": "SrCa3Pd4", "space_group": "P4/mmm", "property": "relaxed structure and formation energy", "method": {"name": "r²SCAN", "program": "dft", "known_error": "On alloys and other crystals with few anions or none in our tests, it missed measured formation enthalpies by 0.05 eV per atom and volumes by 1.5% on average. Its competing phases and elements may have used any of our builds. Put on one zero, their energies agreed within 0.13 meV per atom in nine of ten, but about one magnetic run in fifty ended in another state."}, "notes": ["A learned potential took the relaxation's first steps, and DFT finished it. No distortion of lower symmetry was looked for, except any that an order of spins or orbitals brings, so the crystal may be unstable against one.", "The hull is built from a list of measured and predicted phases of these elements, in the same method. Most of those were relaxed by a learned potential and then loosely by DFT, which in a few left the potential's cell as it was.", "In our tests the cohesive energies of 22 transition metals missed by 0.4 eV per atom on average, and a compound carries its elements' errors in proportion.", "The states at the Fermi level are averaged over about 0.1 eV.", "A label such as Ca1 counts that element's sites, in the structure's order.", "The formation energy is relative to fcc Sr (ferromagnetic in r²SCAN, unlike the real metal; the moments lower that metal by about 8 meV per Sr atom), fcc Ca and fcc Pd (ferromagnetic in r²SCAN, unlike the real metal; the moments lower that metal by about 10 meV per Pd atom).", "Our list of phases has no other structure of this formula, so none was compared."], "values": {"formation_energy_eV_per_atom": -0.616, "energy_above_hull_meV_per_atom": 41, "cohesive_energy_eV_per_atom": 3.67, "band_gap_eV": 0.0, "states_at_fermi_level_per_eV_per_atom": 0.35, "unenhanced_sommerfeld_coefficient_mJ_per_K2_per_mol_of_atoms": 0.84, "density_g_per_cm3": 5.84, "volume_Å3_per_atom": 22.51, "magnetic_order": "none", "dimensions_of_bonding": 3, "is_polar": false, "nearest_neighbours_Å": {"Ca–Pd": 3.02, "Sr–Pd": 3.15}, "neighbours": {"Sr": "8 Pd at 3.15 Å and 6 Ca (2 at 3.55 and 4 at 3.56 Å)", "Ca1": "8 Pd at 3.02 Å, 2 Sr at 3.55 Å and 4 Ca at 3.56 Å", "Ca2": "8 Pd at 3.15 Å, 2 Ca at 3.55 Å and 4 Sr at 3.56 Å", "Ca3": "8 Pd at 3.02 Å and 6 Ca (2 at 3.55 and 4 at 3.56 Å)", "Pd": "6 Ca (4 at 3.02 and 2 at 3.15 Å), 2 Sr at 3.15 Å and 5 Pd (1 at 3.32 and 4 at 3.56 Å)"}, "lowest_mixture_of_other_formulas": [{"formula": "Sr2Ca3Pd4", "space_group": "P2_1/c", "share_of_atoms": 0.562, "formation_energy_eV_per_atom": -0.632, "structure_is_from": "Alexandria"}, {"formula": "CaPd", "space_group": "Cmcm", "share_of_atoms": 0.25, "formation_energy_eV_per_atom": -0.67, "structure_is_by_analogy": true}, {"formula": "CaPd2", "space_group": "Fd-3m", "share_of_atoms": 0.188, "formation_energy_eV_per_atom": -0.716, "structure_is_from": "the Materials Project"}], "energy_above_that_mixture_meV_per_atom": 41}, "structure": {"cell": {"a": 5.038, "c": 7.096}, "sites": [["Sr", "1a", 0, 0, 0], ["Ca", "1b", 0, 0, 0.5], ["Ca", "1c", 0.5, 0.5, 0], ["Ca", "1d", 0.5, 0.5, 0.5], ["Pd", "4i", 0, 0.5, 0.2657]], "relaxed_in": "r²SCAN", "before_relaxation": {"source": "a calculated one from the Alexandria database", "space_group": "P4/mmm", "cell": {"a": 5.069, "c": 7.175}, "sites": [["Sr", "1a", 0, 0, 0], ["Ca", "1b", 0, 0, 0.5], ["Ca", "1c", 0.5, 0.5, 0], ["Ca", "1d", 0.5, 0.5, 0.5], ["Pd", "4i", 0, 0.5, 0.2642]]}}, "notes_on_the_results": {"notes": ["The relaxed crystal is itself among the listed phases, one from Alexandria.", "No lower state came from starting with parallel spins."]}, "run_times": {"relaxation_and_ground_state": ["The learned potential PET-MAD, first guess at the structure, which DFT may not use (8 atoms): 11 s on 4 vCPUs (AMD EPYC).", "r²SCAN single point, 5 runs (8 atoms): from 8 s (245 k-points, light settings) to 14 s (490 k-points) on 4 vCPUs (AMD EPYC), summing to 56 s.", "r²SCAN relaxation (8 atoms, 216 k-points, 4 steps): 14 s on 4 vCPUs (AMD EPYC).", "r²SCAN single point with band energies (8 atoms, 256 k-points, bands at 138 k-points): 7 s on 16 vCPUs (AMD EPYC).", "Together these used 7.3 vCPU-minutes."]}}